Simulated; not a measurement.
{"material": "amorphous SiO₂/largely crystalline HfO₂ with an oxide layer of 75% W and 25% Pb", "family": "dipole layers between amorphous silica and largely crystalline hafnia", "design": {"dopant": "Pb", "codopant": "W", "share": 75}, "added_cations_1e14_per_cm2": {"Pb": 1.81, "W": 5.44}, "method": "Learned potentials made this structure. NEP89 quenched the two films, and PET-MAD relaxed them, and then, with every mass set to 25 u, melted the middle of the stack at 5000 K, held it at 3200 K for 4.5 ps, cooled it to 1400 K in 9 ps and then to 100 K, and relaxed it. r²SCAN at 500 eV (PAW, Γ point, dipole correction) then relaxed it for up to 12 steps, towards 0.12 eV/Å. Atoms tagged 0 stayed where the potentials put them, and those tagged 2 moved as one body. The undoped stacks' and crystalline oxides' values were calculated beforehand in the DFT code, with the same PAW files. A threshold shift is the vacuum step of a blank, which is the same stack with a layer of HfO₂, less this stack's.", "check_against_measurements": "This method missed its check: for six elements, differences between mean shifts were 0.32 V off, where 0.25 was allowed and predicting no change gives 0.44. That supports a large change's direction, and not its size. The other quantities are unchecked. No measured shift was compared for Pb. No measured shift was compared for W.", "limits": "There is no silicon channel, gate metal or fixed charge, and the layer was put at the interface by hand. The potentials have no explicit long-range electrostatics. PET-MAD's energies favour large dipoles more than r²SCAN's do, so it probably exaggerates differences between layers. The slab's free faces can set its gap. The melt's height is fixed by an assumed volume for each oxide, which the added thickness mostly repeats.", "note": "This is one small glass. Its step scatters from glass to glass by 0.6 to 1.2 V, depending on the layer, so only the mean of many is a prediction. A state's shares are as the DFT code divides it among the atoms, and another division would give other shares.", "zero_of_the_shifts": "The blank only adds HfO₂ to HfO₂, which should shift nothing, yet its vacuum step lies 0.26 ± 0.05 V from that of the stack with no layer, for an unknown cause. So the zero of these shifts is unsure by about that much, and those from the blank were mostly more negative than the measured ones.", "threshold_shift_of_all_cells_V": {"mean": -0.523, "standard_error": 0.065, "cells": 128, "mean_from_the_stack_with_no_layer": -0.258}, "r2SCAN": {"vacuum_step_hafnia_less_silica_eV": -1.163, "slab_gap_eV": 3.178, "highest_filled_state_shares": {"O": 0.76, "Si": 0.02, "Hf": 0.02, "W": 0.01, "Pb": 0.19}, "lowest_empty_state_shares": {"O": 0.39, "Si": 0.01, "Hf": 0.05, "W": 0.55, "Pb": 0.0}, "threshold_shift_V": -0.614, "largest_force_left_eV_per_angstrom": 0.112, "dopants": {"Pb": {"effective_coordination_number": 4.07, "oxygen_bond_angstrom": 2.446, "share_of_its_oxygens_on_Si": 0.4, "share_of_its_oxygens_on_Hf": 0.5}, "W": {"effective_coordination_number": 4.39, "oxygen_bond_angstrom": 1.829, "share_of_its_oxygens_on_Si": 0.17, "share_of_its_oxygens_on_Hf": 0.69}}, "Si_O_Si_bridges": 43, "oxygens_on_one_Si": 10, "O_O_bonds": 0}, "structure_from_the_learned_potentials": {"cell_angstrom": [10.5, 10.5, 31.0], "elements": "O O Si O Si Si Si O O O O Si O O O O O O O Si O Si O Si O Si Si O O Si O Si O O O O O Si O O Si O Si Si O O Si O O O O Si Si O O O Si O Si O O O O O O O O Si O Si Si O O O O O Hf O O Hf Hf Hf O O Hf O O O O O Hf O O Hf Hf Hf Hf O O O O O Hf O Hf O O O Hf O O O O O O O Hf Hf Hf Hf Hf O Hf Hf O O O O O O Hf O O Hf O O O Hf O O Hf O O O O O W W O O O O O W O Pb W O O W O O W O O O Pb O O O O O", "tags": "1010111001001001011010101001001001000011101110100000010011100111011000101121211111112112222112121211112112212112222211111121211111112111122111111111111111111111111111111111", "positions_angstrom": [[3.626, 1.456, 10.164], [4.858, 1.587, 7.741], [4.985, 6.904, 9.6], [4.294, 5.002, 6.819], [10.428, 2.41, 11.89], [2.897, 2.21, 11.407], [8.388, 1.583, 16.901], [9.667, 4.363, 6.223], [8.791, 8.791, 8.367], [3.195, 3.788, 11.483], [9.619, 6.216, 7.887], [8.195, 3.984, 6.844], [4.275, 6.047, 10.752], [8.882, 0.385, 5.272], [7.023, 5.058, 6.488], [0.435, 2.89, 13.355], [2.601, 3.229, 6.007], [3.358, 1.684, 12.869], [7.443, 2.176, 10.489], [2.325, 1.642, 6.108], [7.121, 7.892, 15.058], [7.65, 1.052, 6.118], [5.057, 6.351, 14.83], [9.894, 7.629, 8.623], [7.945, 0.832, 15.546], [5.708, 5.776, 7.076], [1.197, 8.036, 6.347], [7.239, 5.847, 13.3], [0.794, 8.129, 7.945], [0.125, 5.529, 6.793], [5.718, 8.226, 10.186], [8.999, 10.402, 8.372], [2.305, 1.253, 7.711], [9.673, 5.787, 12.207], [0.942, 1.291, 5.366], [7.701, 0.554, 7.67], [5.988, 5.991, 8.663], [3.509, 1.893, 8.618], [7.172, 10.084, 11.413], [7.886, 7.464, 11.332], [3.06, 5.396, 11.614], [0.524, 9.231, 5.495], [6.664, 8.521, 11.448], [0.381, 6.724, 11.529], [9.752, 3.376, 10.755], [8.339, 3.732, 8.441], [6.267, 6.987, 13.994], [3.242, 3.494, 8.628], [4.696, 9.592, 7.184], [5.389, 7.23, 6.414], [7.774, 2.646, 6.065], [4.857, 0.524, 6.483], [4.173, 8.086, 7.092], [7.621, 4.837, 10.82], [3.883, 7.493, 8.585], [3.593, 0.827, 5.499], [8.274, 3.544, 10.068], [0.522, 7.686, 17.322], [8.091, 5.96, 11.898], [1.544, 5.079, 7.453], [6.196, 0.616, 5.584], [9.247, 1.284, 12.192], [3.222, 5.874, 13.146], [10.243, 7.406, 10.184], [0.556, 6.672, 5.726], [9.206, 0.347, 9.884], [1.597, 5.764, 11.03], [10.387, 0.167, 5.852], [2.803, 8.039, 6.231], [2.924, 4.26, 7.222], [8.175, 0.816, 11.044], [10.269, 0.291, 7.462], [5.09, 2.824, 22.457], [8.535, 0.944, 22.842], [6.128, 4.568, 23.904], [3.119, 8.796, 17.551], [1.853, 6.315, 24.881], [5.074, 6.34, 22.442], [4.808, 3.175, 19.612], [1.499, 6.194, 21.181], [4.736, 0.908, 19.686], [0.661, 2.625, 17.917], [3.827, 9.291, 15.249], [8.462, 8.136, 22.974], [9.538, 1.066, 24.659], [4.501, 6.71, 19.069], [9.852, 9.947, 20.244], [6.126, 1.068, 23.912], [8.324, 2.816, 25.006], [3.183, 8.066, 24.842], [7.016, 6.321, 23.286], [4.01, 1.293, 15.217], [4.615, 9.373, 19.69], [1.853, 9.812, 24.885], [4.115, 8.071, 23.006], [7.016, 2.817, 23.286], [1.615, 2.75, 21.145], [8.322, 6.31, 25.001], [3.213, 5.484, 16.787], [10.086, 5.82, 19.818], [0.236, 7.857, 21.559], [3.138, 4.749, 21.041], [9.54, 4.566, 24.646], [6.214, 10.232, 14.112], [2.746, 0.227, 16.585], [3.179, 1.064, 24.832], [0.102, 2.808, 23.943], [7.506, 9.738, 21.187], [7.016, 9.818, 23.289], [8.521, 4.588, 22.949], [2.561, 6.308, 23.017], [8.322, 9.812, 25.012], [0.101, 6.314, 23.945], [0.1, 9.812, 23.954], [6.126, 8.068, 23.913], [0.813, 4.561, 25.719], [4.118, 4.587, 22.962], [4.128, 1.092, 23.033], [10.244, 9.483, 18.225], [9.009, 4.451, 20.958], [2.255, 2.449, 14.525], [4.114, 3.718, 14.766], [9.538, 8.066, 24.655], [8.756, 8.099, 20.898], [3.181, 4.568, 24.831], [4.018, 0.958, 17.943], [3.315, 1.207, 21.058], [2.558, 9.809, 23.004], [7.835, 6.306, 21.305], [2.1, 6.407, 19.262], [3.537, 4.867, 18.864], [5.035, 9.84, 22.467], [0.813, 1.066, 25.728], [8.529, 1.068, 20.584], [6.694, 1.512, 19.568], [9.024, 7.896, 18.886], [9.966, 2.662, 19.836], [1.852, 2.813, 24.879], [0.812, 8.061, 25.726], [5.406, 4.582, 17.726], [1.247, 9.643, 21.349], [3.629, 9.677, 12.602], [0.509, 4.424, 21.66], [2.615, 2.854, 22.992], [1.706, 4.583, 14.794], [1.592, 9.142, 19.44], [3.445, 5.296, 14.997], [6.376, 3.408, 18.612], [0.875, 7.709, 12.66], [0.442, 4.736, 17.482], [2.924, 8.013, 21.184], [9.017, 9.429, 13.607], [0.986, 0.536, 17.709], [8.029, 9.527, 14.996], [7.048, 2.494, 17.173], [9.895, 4.528, 14.952], [4.414, 10.405, 14.016], [2.079, 2.458, 16.512], [9.58, 2.626, 16.566], [3.382, 8.141, 19.187], [0.737, 1.068, 21.596], [2.098, 3.278, 19.2], [10.076, 6.301, 17.965], [7.674, 4.379, 19.283], [8.812, 0.651, 18.176], [5.873, 8.018, 12.788], [1.147, 9.853, 12.704], [9.155, 9.226, 16.338], [1.625, 0.506, 14.804], [1.303, 1.883, 11.172], [7.805, 2.831, 21.405], [8.737, 6.044, 16.891]]}, "structure_after_r2SCAN": {"cell_angstrom": [10.5, 10.5, 31.0], "elements": "O O Si O Si Si Si O O O O Si O O O O O O O Si O Si O Si O Si Si O O Si O Si O O O O O Si O O Si O Si Si O O Si O O O O Si Si O O O Si O Si O O O O O O O O Si O Si Si O O O O O Hf O O Hf Hf Hf O O Hf O O O O O Hf O O Hf Hf Hf Hf O O O O O Hf O Hf O O O Hf O O O O O O O Hf Hf Hf Hf Hf O Hf Hf O O O O O O Hf O O Hf O O O Hf O O Hf O O O O O W W O O O O O W O Pb W O O W O O W O O O Pb O O O O O", "tags": "1010111001001001011010101001001001000011101110100000010011100111011000101121211111112112222112121211112112212112222211111121211111112111122111111111111111111111111111111111", "positions_angstrom": [[3.632, 1.486, 10.168], [4.858, 1.587, 7.741], [4.998, 6.916, 9.589], [4.294, 5.002, 6.819], [10.432, 2.473, 11.868], [2.896, 2.251, 11.398], [8.338, 1.807, 16.779], [9.667, 4.363, 6.223], [8.791, 8.791, 8.367], [3.167, 3.831, 11.508], [9.619, 6.216, 7.887], [8.195, 3.984, 6.844], [4.297, 6.04, 10.724], [8.882, 0.385, 5.272], [7.023, 5.058, 6.488], [0.43, 3.003, 13.312], [2.601, 3.229, 6.007], [3.377, 1.729, 12.853], [7.451, 2.214, 10.485], [2.325, 1.642, 6.108], [7.105, 8.028, 15.028], [7.65, 1.052, 6.118], [5.075, 6.448, 14.802], [9.894, 7.629, 8.623], [7.95, 1.022, 15.428], [5.708, 5.776, 7.076], [1.197, 8.036, 6.347], [7.266, 5.943, 13.299], [0.794, 8.129, 7.945], [0.125, 5.529, 6.793], [5.727, 8.249, 10.149], [8.999, 10.402, 8.372], [2.305, 1.253, 7.711], [9.68, 5.832, 12.184], [0.942, 1.291, 5.366], [7.701, 0.554, 7.67], [5.988, 5.991, 8.663], [3.509, 1.893, 8.618], [7.177, 10.128, 11.377], [7.891, 7.508, 11.292], [3.069, 5.447, 11.594], [0.524, 9.231, 5.495], [6.67, 8.568, 11.408], [0.391, 6.771, 11.523], [9.762, 3.425, 10.724], [8.339, 3.732, 8.441], [6.286, 7.09, 13.973], [3.242, 3.494, 8.628], [4.696, 9.592, 7.184], [5.389, 7.23, 6.414], [7.774, 2.646, 6.065], [4.857, 0.524, 6.483], [4.173, 8.086, 7.092], [7.622, 4.868, 10.832], [3.883, 7.493, 8.585], [3.593, 0.827, 5.499], [8.273, 3.581, 10.066], [0.481, 7.933, 17.203], [8.098, 6.016, 11.883], [1.544, 5.079, 7.453], [6.196, 0.616, 5.584], [9.26, 1.34, 12.167], [3.258, 5.994, 13.094], [10.243, 7.439, 10.182], [0.556, 6.672, 5.726], [9.217, 0.371, 9.874], [1.61, 5.824, 11.013], [10.387, 0.167, 5.852], [2.803, 8.039, 6.231], [2.924, 4.26, 7.222], [8.189, 0.858, 11.028], [10.269, 0.291, 7.462], [4.999, 3.075, 22.363], [8.43, 1.191, 22.765], [6.024, 4.822, 23.822], [3.064, 8.974, 17.492], [1.749, 6.568, 24.798], [4.977, 6.592, 22.364], [4.745, 3.403, 19.494], [1.404, 6.412, 21.106], [4.665, 1.125, 19.625], [0.596, 2.823, 17.844], [3.773, 9.42, 15.197], [8.351, 8.386, 22.89], [9.434, 1.319, 24.576], [4.426, 6.913, 19.049], [9.774, 10.19, 20.177], [6.022, 1.321, 23.829], [8.22, 3.069, 24.923], [3.079, 8.32, 24.76], [6.912, 6.574, 23.203], [3.96, 1.416, 15.19], [4.529, 9.594, 19.634], [1.749, 10.065, 24.802], [4.018, 8.325, 22.931], [6.913, 3.07, 23.204], [1.516, 2.981, 21.061], [8.218, 6.564, 24.919], [3.161, 5.645, 16.72], [10.049, 6.002, 19.74], [0.149, 8.09, 21.493], [3.048, 4.985, 20.961], [9.436, 4.82, 24.564], [6.166, 10.359, 14.072], [2.699, 0.368, 16.538], [3.075, 1.317, 24.75], [-0.002, 3.061, 23.86], [7.415, 9.992, 21.1], [6.912, 10.071, 23.207], [8.408, 4.84, 22.873], [2.468, 6.55, 22.943], [8.218, 10.065, 24.929], [-0.003, 6.567, 23.863], [-0.004, 10.065, 23.872], [6.022, 8.321, 23.83], [0.709, 4.814, 25.636], [4.015, 4.838, 22.883], [4.027, 1.349, 22.958], [10.182, 9.702, 18.155], [8.921, 4.701, 20.885], [2.236, 2.586, 14.489], [4.12, 3.84, 14.745], [9.434, 8.32, 24.572], [8.677, 8.358, 20.828], [3.077, 4.821, 24.748], [3.945, 1.148, 17.895], [3.23, 1.456, 20.968], [2.475, 10.051, 22.927], [7.761, 6.551, 21.22], [2.004, 6.628, 19.174], [3.466, 5.082, 18.785], [4.942, 10.096, 22.378], [0.709, 1.32, 25.645], [8.448, 1.313, 20.502], [6.623, 1.738, 19.484], [9.048, 8.088, 18.843], [9.942, 2.864, 19.776], [1.748, 3.066, 24.796], [0.708, 8.314, 25.644], [5.374, 4.841, 17.642], [1.167, 9.876, 21.272], [3.621, 9.739, 12.56], [0.42, 4.655, 21.624], [2.523, 3.099, 22.916], [1.715, 4.723, 14.688], [1.516, 9.354, 19.37], [3.452, 5.422, 14.942], [6.316, 3.623, 18.494], [0.86, 7.754, 12.664], [0.438, 4.946, 17.383], [2.833, 8.239, 21.115], [9.014, 9.539, 13.594], [0.938, 0.729, 17.638], [7.977, 9.686, 14.946], [6.984, 2.695, 17.058], [9.907, 4.739, 14.89], [4.36, 10.533, 13.96], [2.018, 2.628, 16.443], [9.527, 2.865, 16.472], [3.307, 8.347, 19.14], [0.663, 1.294, 21.55], [2.029, 3.498, 19.116], [10.096, 6.522, 17.895], [7.635, 4.563, 19.182], [8.764, 0.901, 18.072], [5.881, 8.087, 12.749], [1.11, 9.907, 12.7], [9.056, 9.402, 16.322], [1.58, 0.641, 14.755], [1.306, 1.915, 11.168], [7.734, 3.072, 21.333], [8.731, 6.247, 16.87]]}, "run_times": ["melt and quench of 2 cells with the learned potential PET-MAD, 64 runs (172 atoms): 2,232 to 5,396 s each on 4 vCPUs (AMD EPYC, Intel Xeon).", "r²SCAN relaxation, 128 runs (172 atoms): 120 to 1,000 s each on 16 vCPUs (AMD EPYC, Intel Xeon).", "HSE06 single point, 4 runs (172 atoms): 479 to 562 s each on 16 vCPUs (AMD EPYC)."]}